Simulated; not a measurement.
{"formula": "RaSr4Ti5O15", "space_group": "P4/mmm", "property": "spin–orbit splittings at the band edges", "method": {"name": "r²SCAN with spin–orbit coupling", "program": "dft", "known_error": "In our tests on 11 semiconductors with no atom heavier than tellurium, r²SCAN's split-off energies were typically 5% under the measured ones (in Carrier and Wei, arXiv:cond-mat/0403409), while its gaps are usually too narrow, and its spin splittings have had only one test against measurement (Sakano et al., arXiv:1205.3005)."}, "notes": ["The bands, and so the gap, were made self-consistent with spin–orbit coupling, with no atom moved.", "The crystal has an inversion, which with time reversal keeps every level twofold, so no band's spins are split.", "The remaining notes are on the crystal's structure and ground state.", "Nearly all the compounds of Ra from which the hull is built are copies of like elements' compounds, so a missing competing phase is likelier than usual.", "The gap in r²SCAN is typically 20 to 30% too narrow, by our tests."], "values": {"r²SCAN_gap_without_the_coupling_eV": 2.22, "r²SCAN_gap_with_the_coupling_eV": 2.16, "valence_top_at": "A", "conduction_bottom_at": "Γ", "valence_spin_splitting_meV": 0, "valence_spin_splitting_coefficient_α_eV_Å": 0, "conduction_spin_splitting_meV": 0, "conduction_spin_splitting_coefficient_α_eV_Å": 0}, "structure": {"cell": {"a": 3.936, "c": 19.691}, "sites": [["Ra", "1a", 0, 0, 0], ["Sr", "2g", 0, 0, 0.2037], ["Sr", "2g", 0, 0, 0.4012], ["Ti", "1d", 0.5, 0.5, 0.5], ["Ti", "2h", 0.5, 0.5, 0.1055], ["Ti", "2h", 0.5, 0.5, 0.3026], ["O", "1c", 0.5, 0.5, 0], ["O", "2e", 0, 0.5, 0.5], ["O", "2h", 0.5, 0.5, 0.2037], ["O", "2h", 0.5, 0.5, 0.4012], ["O", "4i", 0, 0.5, 0.1074], ["O", "4i", 0, 0.5, 0.3026]], "relaxed_in": "r²SCAN", "starting_structure": "a guess, made by putting other elements into another crystal's structure, with its cell estimated from like compounds, by learned potentials and a fit to DFT's volumes"}, "ground_state": {"method": "r²SCAN", "program": "dft", "energy_above_hull_meV_per_atom": 9, "magnetic_order": "none"}, "notes_on_the_results": {"notes": ["Without the coupling, neither edge is a threefold level that lies clear of the other bands, so no split-off energy is given."]}, "run_times": {"this_property": ["r²SCAN+SOC single point with band energies (25 atoms, 32 k-points, with a search for the band edges over many further k-points): 12 min on 16 vCPUs (Intel Xeon)."]}}